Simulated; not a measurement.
{"formula": "K3La2CeSe6", "space_group": "C2/m", "property": "refractive index and optical absorption", "method": {"name": "r²SCAN+rVV10 by independent particles, moved to HSE06's gap, without excitons, local fields, phonons or spin–orbit coupling", "program": "dft", "known_error": "We have no test on magnets, and in our tests on 54 other crystals with direct gaps over 1.2 eV, it missed the refractive index measured below the gap by 3% on average."}, "notes": ["Spin–orbit coupling, which is left out, splits a partly filled f shell, and may change the gap and this spectrum markedly.", "The onsets share the error of HSE06's gap. We have no test on such magnets, and in our tests on 44 magnetic insulators of 3d metals HSE06 missed the measured gap by 0.7 eV on average.", "Coordinates of k are in the reciprocal axes of the conventional cell.", "The remaining notes are on the crystal's structure and ground state.", "r²SCAN leaves the 4f electron of trivalent Ce at the Fermi level, which can make an insulator a metal. A partly filled 4f shell has several states in r²SCAN, and a calculation can end in one that is up to 0.1 eV per atom above the lowest.", "r²SCAN+rVV10 can choose the wrong magnetic order, or give one to a crystal that really has none."], "caution": "Some of these results are doubtful; see the notes after them.", "values": {"refractive_index_at_long_wavelengths": 2.06, "electronic_permittivity": 4.23, "refractive_index_at_589_nm": 2.12, "refractive_index_at_589_nm_by_polarisation": {"perpendicular to the ab plane": 2.04, "along a": 2.16, "along b": 2.16}, "birefringence_at_long_wavelengths": 0.101, "birefringence_at_589_nm": 0.117, "abbe_number": 24, "onset_of_direct_absorption_at_1_per_μm_eV": 3.21, "onset_above_band_gap_eV": 0.24, "onset_of_direct_absorption_at_10_per_μm_eV": 5.11, "direct_absorption_at_589_nm_per_μm": 0, "efficiency_of_an_ideal_solar_cell_0.5_μm_thick_by_direct_absorption_percent": 1.1}, "structure": {"cell": {"a": 7.62, "b": 13.2, "c": 7.953, "beta": 108.63}, "sites": [["K", "2a", 0, 0, 0], ["K", "4g", 0, 0.3332, 0], ["La", "4h", 0, 0.1666, 0.5], ["Ce", "2d", 0, 0.5, 0.5], ["Se", "4i", 0.2409, 0, 0.715], ["Se", "8j", 0.2371, 0.3346, 0.715]], "relaxed_in": "r²SCAN+rVV10", "starting_structure": "a calculated one from the Alexandria database"}, "ground_state": {"method": "r²SCAN+rVV10", "program": "dft", "energy_above_hull_meV_per_atom": 0, "magnetic_order": "ferromagnetic", "kind_of_order_is_decided_in_this_method": false}, "notes_on_the_results": {"notes": ["Every transition is moved up by 2.15 eV, which makes the least direct gap 3.18 eV, as in HSE06. The band gap in HSE06 is 2.98 eV, and without a phonon or the flip of a spin nothing is absorbed between the two.", "The transition across r²SCAN+rVV10's least direct gap, at the zone-boundary point k = (0, 1, 0), is weak: its Kane energy 2|p|²/m is 0.01 eV, as a mean over polarisations. The first transition at that point whose mean Kane energy is 1 eV or more lies 1.91 eV higher.", "Some polarisation reaches 1 per μm at 3.20 eV, but from 3.29 to 4.92 eV none does, and only at 4.96 eV do they all. The first polarisation lies along a and the last nearly perpendicular to the ab plane, 84° apart. In between, the strongest absorption falls back to 0.06 per μm, at 4.77 eV.", "Up to 10 eV, the mean ε₂, smoothed by 0.1 eV, has peaks of 6.4 at 5.8 eV, 5.9 at 6.3 eV, 8.1 at 8.6 eV and 7.3 at 9.3 eV.", "Sunlight (AM1.5G) offers 2.0 mA/cm² above the band gap of 2.98 eV, of which a film 500 nm thick on a mirror, with no reflection at its front, absorbs 0.5 by direct transitions. With only the radiative loss of a perfect absorber with that gap, a film's efficiency would be 1.1%. That is as uncertain as the absorption near the edge.", "The shift exceeds the gap that it corrects, so the strength of the absorption near the edge is uncertain. Where that absorption is strong, the index is uncertain too, even at long wavelengths. In a magnet one shift for all transitions is crude, and those within an ion's own shell, which colour many such crystals, are missing. r²SCAN+rVV10 misplaces the f levels of La and Ce, so the transitions from or to them are unreliable.", "A weaker band lies below the main absorption, and the onset at 1 per μm may be either's.", "The remaining notes are on the crystal's structure and ground state.", "The magnetic order is undecided, since the lowest states are too close to rank with confidence. The spins lie 7.6 Å or more apart and hardly couple, so they would be paramagnetic at all but the lowest temperatures.", "Beside the open 4f shell of trivalent Ce, the gap in r²SCAN+rVV10 usually opens at the 4f levels, and one of this size was typically a third of HSE06's in our tests."]}, "run_times": {"this_property": ["HSE06 single point with band energies, with its SCF unconverged (12 atoms, 3×3×3 k-mesh, bands at 5 k-points, spin-polarised): 2.5 min on 16 vCPUs (Intel Xeon).", "HSE06 single point with band energies (12 atoms, 3×3×3 k-mesh, bands at 5 k-points, spin-polarised): 5.3 min on 16 vCPUs (Intel Xeon).", "r²SCAN+rVV10 single point with independent-particle optics, 2 runs (12 atoms, 108 k-points, spin-polarised): 87 s (1 k-point for the optics, 56 empty bands) and 13 min (102 empty bands, k·p interpolation between the k-points) on 16 vCPUs (Intel Xeon).", "Together these used 5.9 vCPU-hours."]}}